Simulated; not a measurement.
{"material": "amorphous SiO₂/largely crystalline HfO₂ with an oxide layer of 75% Pa and 25% V", "family": "dipole layers between amorphous silica and largely crystalline hafnia", "design": {"dopant": "V", "codopant": "Pa", "share": 75}, "added_cations_1e14_per_cm2": {"Pa": 5.44, "V": 1.81}, "method": "Learned potentials made this structure. NEP89 quenched the two films, and PET-MAD relaxed them, and then, with every mass set to 25 u, melted the middle of the stack at 5000 K, held it at 3200 K for 4.5 ps, cooled it to 1400 K in 9 ps and then to 100 K, and relaxed it. r²SCAN at 500 eV (PAW, Γ point, dipole correction) then relaxed it for up to 12 steps, towards 0.12 eV/Å. Atoms tagged 0 stayed where the potentials put them, and those tagged 2 moved as one body. The undoped stacks' and crystalline oxides' values were calculated beforehand in the DFT code, with the same PAW files. A threshold shift is the vacuum step of a blank, which is the same stack with a layer of HfO₂, less this stack's.", "check_against_measurements": "This method missed its check: for six elements, differences between mean shifts were 0.32 V off, where 0.25 was allowed and predicting no change gives 0.44. That supports a large change's direction, and not its size. The other quantities are unchecked. No measured shift was compared for Pa. No measured shift was compared for V.", "limits": "There is no silicon channel, gate metal or fixed charge, and the layer was put at the interface by hand. The potentials have no explicit long-range electrostatics. PET-MAD's energies favour large dipoles more than r²SCAN's do, so it probably exaggerates differences between layers. The slab's free faces can set its gap. The melt's height is fixed by an assumed volume for each oxide, which the added thickness mostly repeats.", "note": "This is one small glass. Its step scatters from glass to glass by 0.6 to 1.2 V, depending on the layer, so only the mean of many is a prediction. A state's shares are as the DFT code divides it among the atoms, and another division would give other shares.", "zero_of_the_shifts": "The blank only adds HfO₂ to HfO₂, which should shift nothing, yet its vacuum step lies 0.26 ± 0.05 V from that of the stack with no layer, for an unknown cause. So the zero of these shifts is unsure by about that much, and those from the blank were mostly more negative than the measured ones.", "threshold_shift_of_all_cells_V": {"mean": -0.267, "standard_error": 0.06, "cells": 127, "mean_from_the_stack_with_no_layer": -0.001}, "r2SCAN": {"vacuum_step_hafnia_less_silica_eV": -0.427, "slab_gap_eV": 1.856, "highest_filled_state_shares": {"Si": 0.0, "O": 0.95, "Hf": 0.05, "Pa": 0.0, "V": 0.0}, "lowest_empty_state_shares": {"Si": 0.0, "O": 0.24, "Hf": 0.03, "Pa": 0.03, "V": 0.7}, "threshold_shift_V": -1.189, "largest_force_left_eV_per_angstrom": 0.058, "dopants": {"Pa": {"effective_coordination_number": 5.05, "oxygen_bond_angstrom": 2.159, "share_of_its_oxygens_on_Si": 0.2, "share_of_its_oxygens_on_Hf": 0.67}, "V": {"effective_coordination_number": 4.36, "oxygen_bond_angstrom": 1.762, "share_of_its_oxygens_on_Si": 0.0, "share_of_its_oxygens_on_Hf": 0.67}}, "Si_O_Si_bridges": 43, "oxygens_on_one_Si": 10, "O_O_bonds": 0}, "structure_from_the_learned_potentials": {"cell_angstrom": [10.5, 10.5, 30.0], "elements": "Si O Si O O O O O O Si O O O O Si Si O Si O Si O O O O Si O Si Si O O Si O O Si Si Si O O O Si O Si O O O Si Si Si Si O O O O O O O O O O O Si Si O O Si O O Si O O O O Hf O O O O O O O O O O O Hf Hf Hf O Hf O O O O O Hf Hf O O Hf O Hf O O O Hf O O O O Hf Hf O O Hf O O O O Hf Hf O O Hf Hf O O Hf O O Hf O O O Hf Hf O O O Hf O Hf O Hf O Pa O O O V O O Pa Pa O O Pa O O O Pa O O Pa O O O O O V O O O", "tags": "1110101011001010111000011000011000001001101011011110011011100010000111001111212221121112122211122121222212112221222121112112111221111221122122221111111111111111111111111111", "positions_angstrom": [[6.001, 0.136, 13.773], [9.826, 2.83, 10.984], [2.071, 0.097, 9.883], [9.895, 1.526, 6.253], [4.531, 0.767, 13.629], [2.95, 8.216, 5.531], [10.028, 5.161, 16.513], [3.954, 6.67, 8.956], [5.256, 6.443, 15.316], [8.585, 3.746, 11.364], [7.539, 0.433, 5.485], [5.524, 9.154, 5.456], [0.608, 6.272, 12.106], [8.316, 4.594, 7.897], [6.618, 9.152, 10.963], [4.426, 3.384, 8.779], [3.042, 2.888, 12.731], [7.18, 4.596, 9.036], [1.839, 2.992, 10.445], [0.412, 2.685, 6.796], [1.203, 8.597, 7.442], [1.874, 0.763, 8.421], [1.94, 2.366, 6.38], [6.947, 6.045, 9.756], [7.492, 6.264, 11.263], [10.326, 4.081, 6.231], [7.068, 9.426, 5.926], [8.041, 10.284, 8.526], [0.317, 2.795, 8.425], [5.273, 8.641, 10.224], [8.373, 0.697, 15.32], [9.375, 7.399, 7.477], [2.1, 6.208, 7.026], [9.219, 7.242, 5.859], [4.06, 9.236, 6.186], [2.875, 1.327, 7.231], [6.571, 5.732, 12.532], [3.12, 4.274, 8.451], [8.546, 5.795, 5.534], [6.848, 4.432, 13.6], [6.311, 9.947, 12.311], [1.636, 7.568, 6.253], [7.5, 7.871, 11.491], [5.764, 4.244, 8.426], [7.494, 3.499, 10.182], [3.144, 2.463, 11.215], [8.265, 1.59, 6.362], [4.085, 8.291, 9.18], [1.002, 7.163, 10.819], [4.428, 2.991, 10.361], [7.55, 10.082, 10.029], [0.289, 7.352, 5.326], [3.415, 0.221, 6.187], [0.277, 4.077, 14.332], [2.768, 9.169, 9.597], [9.588, 9.929, 8.19], [2.379, 5.775, 18.994], [8.99, 9.738, 14.925], [0.6, 0.67, 10.377], [7.849, 1.303, 7.94], [10.303, 8.498, 8.24], [2.657, 5.803, 8.5], [1.623, 6.12, 9.704], [7.112, 9.356, 7.558], [8.732, 4.411, 6.353], [4.313, 8.902, 7.737], [8.168, 8.371, 5.325], [0.466, 2.298, 9.98], [3.103, 0.787, 10.987], [10.48, 8.025, 9.807], [4.19, 2.051, 7.876], [7.878, 3.098, 5.86], [9.19, 6.763, 17.459], [0.831, 8.31, 20.835], [4.582, 1.456, 16.364], [0.861, 5.811, 20.996], [0.839, 4.263, 24.674], [1.934, 2.329, 15.542], [4.341, 4.264, 24.674], [0.84, 9.513, 24.675], [9.592, 1.854, 22.665], [2.331, 0.779, 18.787], [1.896, 8.299, 11.595], [7.841, 9.512, 24.674], [6.258, 1.731, 17.51], [0.209, 3.234, 16.212], [0.738, 4.455, 19.205], [4.342, 9.512, 24.674], [2.55, 7.129, 20.506], [6.092, 9.83, 22.855], [6.089, 1.856, 22.665], [9.592, 9.829, 22.854], [7.558, 7.312, 16.337], [7.281, 6.214, 18.418], [6.257, 5.386, 16.875], [2.59, 8.362, 24.245], [4.338, 7.072, 24.612], [2.7, 10.156, 15.318], [9.592, 3.112, 24.247], [2.78, 8.666, 19.198], [4.341, 5.697, 23.144], [7.843, 4.263, 24.675], [7.843, 7.071, 24.615], [4.342, 1.822, 24.621], [0.826, 9.655, 19.313], [2.591, 4.581, 22.856], [4.283, 0.634, 21.017], [7.382, 5.183, 14.916], [9.592, 4.576, 22.852], [6.091, 3.112, 24.248], [9.592, 8.361, 24.246], [0.963, 10.411, 13.487], [0.841, 7.07, 24.619], [4.342, 0.45, 23.149], [2.585, 7.108, 22.661], [4.317, 6.211, 21.005], [0.842, 1.822, 24.62], [3.441, 7.875, 16.459], [6.062, 0.03, 20.299], [9.711, 7.028, 20.582], [2.593, 1.86, 22.666], [9.668, 5.622, 19.132], [0.494, 9.435, 15.367], [2.591, 3.114, 24.249], [0.92, 0.524, 20.939], [6.974, 1.768, 19.41], [2.575, 1.774, 20.504], [6.092, 4.58, 22.856], [6.092, 7.105, 22.663], [6.136, 6.651, 20.131], [7.863, 6.159, 21.042], [10.312, 7.653, 16.028], [7.979, 0.276, 21.065], [7.842, 0.447, 23.147], [0.841, 5.699, 23.145], [4.895, 5.681, 18.497], [6.842, 3.561, 17.132], [7.841, 1.821, 24.617], [0.843, 0.449, 23.148], [0.974, 3.047, 20.54], [7.843, 5.696, 23.145], [9.594, 7.105, 22.663], [6.091, 8.362, 24.245], [2.592, 9.833, 22.857], [3.389, 9.997, 17.313], [9.592, 1.728, 15.535], [1.822, 3.932, 17.559], [6.045, 9.386, 14.827], [3.669, 7.028, 15.005], [2.674, 5.636, 14.784], [9.707, 0.34, 18.869], [2.705, 9.595, 13.085], [3.732, 2.734, 14.774], [8.844, 5.37, 11.304], [5.502, 3.631, 13.943], [7.227, 7.664, 14.361], [7.233, 1.102, 14.19], [7.574, 0.601, 16.717], [6.146, 8.566, 20.045], [0.415, 6.075, 14.272], [1.556, 8.02, 14.311], [9.727, 8.171, 18.876], [9.218, 1.792, 20.045], [7.932, 3.491, 12.817], [4.073, 7.97, 13.57], [9.936, 2.996, 18.362], [4.283, 4.188, 16.656], [1.128, 9.662, 17.249], [3.525, 4.506, 18.191], [5.221, 0.047, 18.425], [3.696, 3.256, 19.335], [8.976, 7.06, 13.66]]}, "structure_after_r2SCAN": {"cell_angstrom": [10.5, 10.5, 30.0], "elements": "Si O Si O O O O O O Si O O O O Si Si O Si O Si O O O O Si O Si Si O O Si O O Si Si Si O O O Si O Si O O O Si Si Si Si O O O O O O O O O O O Si Si O O Si O O Si O O O O Hf O O O O O O O O O O O Hf Hf Hf O Hf O O O O O Hf Hf O O Hf O Hf O O O Hf O O O O Hf Hf O O Hf O O O O Hf Hf O O Hf Hf O O Hf O O Hf O O O Hf Hf O O O Hf O Hf O Hf O Pa O O O V O O Pa Pa O O Pa O O O Pa O O Pa O O O O O V O O O", "tags": "1110101011001010111000011000011000001001101011011110011011100010000111001111212221121112122211122121222212112221222121112112111221111221122122221111111111111111111111111111", "positions_angstrom": [[6.062, 0.094, 13.759], [9.835, 2.787, 10.971], [2.075, 0.066, 9.872], [9.895, 1.526, 6.253], [4.596, 0.738, 13.684], [2.95, 8.216, 5.531], [10.106, 5.093, 16.485], [3.954, 6.67, 8.956], [5.304, 6.39, 15.222], [8.592, 3.696, 11.342], [7.539, 0.433, 5.485], [5.524, 9.154, 5.456], [0.595, 6.288, 12.12], [8.316, 4.594, 7.897], [6.638, 9.118, 10.963], [4.426, 3.384, 8.779], [3.091, 2.773, 12.752], [7.184, 4.58, 9.034], [1.847, 2.949, 10.458], [0.412, 2.685, 6.796], [1.203, 8.597, 7.442], [1.874, 0.763, 8.421], [1.94, 2.366, 6.38], [6.964, 6.025, 9.768], [7.501, 6.22, 11.278], [10.326, 4.081, 6.231], [7.068, 9.426, 5.926], [8.041, 10.284, 8.526], [0.317, 2.795, 8.425], [5.3, 8.619, 10.208], [8.417, 0.598, 15.317], [9.375, 7.399, 7.477], [2.1, 6.208, 7.026], [9.219, 7.242, 5.859], [4.06, 9.236, 6.186], [2.875, 1.327, 7.231], [6.584, 5.662, 12.539], [3.12, 4.274, 8.451], [8.546, 5.795, 5.534], [6.866, 4.344, 13.586], [6.311, 9.952, 12.276], [1.636, 7.568, 6.253], [7.481, 7.827, 11.54], [5.764, 4.244, 8.426], [7.499, 3.468, 10.162], [3.157, 2.414, 11.216], [8.265, 1.59, 6.362], [4.095, 8.282, 9.175], [0.994, 7.172, 10.826], [4.43, 2.971, 10.359], [7.584, 10.036, 10.034], [0.289, 7.352, 5.326], [3.415, 0.221, 6.187], [0.267, 4.034, 14.318], [2.774, 9.142, 9.593], [9.588, 9.929, 8.19], [2.478, 5.66, 18.957], [9.002, 9.626, 14.933], [0.607, 0.632, 10.368], [7.849, 1.303, 7.94], [10.303, 8.498, 8.24], [2.657, 5.803, 8.5], [1.628, 6.133, 9.71], [7.112, 9.356, 7.558], [8.732, 4.411, 6.353], [4.313, 8.902, 7.737], [8.168, 8.371, 5.325], [0.476, 2.26, 9.968], [3.111, 0.739, 10.99], [10.469, 8.024, 9.805], [4.19, 2.051, 7.876], [7.878, 3.098, 5.86], [9.223, 6.665, 17.456], [0.929, 8.184, 20.823], [4.552, 1.349, 16.447], [0.98, 5.684, 20.97], [0.959, 4.132, 24.657], [1.957, 2.282, 15.469], [4.461, 4.133, 24.657], [0.96, 9.382, 24.657], [9.712, 1.723, 22.648], [2.433, 0.637, 18.786], [1.869, 8.336, 11.595], [7.961, 9.381, 24.656], [6.296, 1.607, 17.55], [0.25, 3.155, 16.194], [0.844, 4.338, 19.189], [4.462, 9.381, 24.657], [2.658, 7.011, 20.493], [6.212, 9.698, 22.837], [6.209, 1.725, 22.648], [9.712, 9.698, 22.836], [7.579, 7.187, 16.314], [7.356, 6.031, 18.391], [6.282, 5.266, 16.824], [2.71, 8.231, 24.228], [4.458, 6.941, 24.595], [2.731, 10.078, 15.3], [9.712, 2.982, 24.23], [2.862, 8.54, 19.164], [4.461, 5.566, 23.127], [7.963, 4.132, 24.658], [7.963, 6.94, 24.598], [4.462, 1.691, 24.604], [0.905, 9.518, 19.311], [2.711, 4.45, 22.839], [4.391, 0.506, 20.996], [7.416, 5.062, 14.909], [9.712, 4.446, 22.835], [6.211, 2.981, 24.23], [9.712, 8.23, 24.228], [0.941, 10.317, 13.518], [0.961, 6.94, 24.601], [4.462, 0.319, 23.132], [2.705, 6.977, 22.643], [4.428, 6.104, 20.976], [0.962, 1.691, 24.603], [3.502, 7.791, 16.427], [6.187, -0.096, 20.293], [9.817, 6.902, 20.57], [2.713, 1.729, 22.649], [9.799, 5.537, 19.09], [0.524, 9.355, 15.386], [2.711, 2.983, 24.232], [1.004, 0.408, 20.914], [7.102, 1.627, 19.398], [2.681, 1.647, 20.496], [6.212, 4.449, 22.839], [6.212, 6.974, 22.645], [6.26, 6.517, 20.13], [7.986, 5.995, 21.019], [10.328, 7.561, 15.985], [8.116, 0.156, 21.049], [7.962, 0.316, 23.13], [0.961, 5.568, 23.127], [4.966, 5.537, 18.49], [6.826, 3.429, 17.072], [7.961, 1.69, 24.599], [0.963, 0.318, 23.13], [1.064, 2.914, 20.514], [7.963, 5.565, 23.128], [9.714, 6.974, 22.645], [6.211, 8.231, 24.227], [2.712, 9.702, 22.84], [3.456, 9.924, 17.307], [9.672, 1.585, 15.561], [1.898, 3.818, 17.526], [6.122, 9.328, 14.788], [3.689, 6.982, 14.952], [2.69, 5.593, 14.751], [9.817, 0.242, 18.87], [2.701, 9.577, 13.113], [3.788, 2.653, 14.797], [8.853, 5.321, 11.302], [5.51, 3.558, 13.929], [7.234, 7.564, 14.361], [7.305, 1.051, 14.178], [7.599, 0.508, 16.701], [6.323, 8.432, 20.036], [0.431, 6.028, 14.286], [1.624, 7.952, 14.32], [9.778, 8.065, 18.871], [9.368, 1.667, 20.088], [7.933, 3.406, 12.786], [4.095, 7.956, 13.527], [10.009, 2.901, 18.372], [4.309, 4.155, 16.574], [1.222, 9.545, 17.248], [3.601, 4.403, 18.168], [5.305, -0.096, 18.437], [3.77, 3.129, 19.305], [8.972, 6.945, 13.682]]}, "run_times": ["melt and quench of 2 cells with the learned potential PET-MAD, 64 runs (172 atoms): 1,989 to 6,439 s each on 4 vCPUs (AMD EPYC, Intel Xeon).", "r²SCAN relaxation, 128 runs (172 atoms): 423 to 2,079 s each on 16 vCPUs (AMD EPYC, Intel Xeon).", "HSE06 single point, 4 runs (172 atoms): 623 to 1,666 s each on 16 vCPUs (AMD EPYC, Intel Xeon)."]}